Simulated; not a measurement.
{"formula": "C4H8Cl2CoO2", "space_group": "C2/c", "property": "lattice thermal conductivity", "of": {"temperature_K": 600}, "method": {"name": "the phonons' Boltzmann equation with three-phonon, four-phonon and isotope scattering but none by spins, and wave-like tunnelling between branches, on forces from r²SCAN+rVV10", "program": "The DFT code, phono3py 4.13 and FourPhonon 1.3, with our own scripts for the force constants", "known_error": "In our tests near 300 K, some in PBEsol, crystals that were too anharmonic for this method or had imaginary modes came out at 0.3 to 4 times the measured value."}, "notes": ["The forces are those of the ferromagnetic state that was calculated, at 0 K. Heat that the spins carry is left out, and so is their scattering of phonons. That scattering would lower the lattice's part, above all where the spins are disordered. In our test at 300 K, MnF₂, MnO and MnTe, and NiO and Fe₂O₃ with a U, came out at 0.7 to 1.4 times their measured conductivities, but Cr₂O₃ at 3.4 times.", "An element's sites are numbered in the order in which the structure lists them.", "Wavevectors q are in the reciprocal axes of the conventional cell. After ≡ comes the shortest equivalent one.", "The remaining notes are on the crystal's structure and ground state.", "Without a U, the gap in r²SCAN+rVV10 of a compound with moments on an open d shell can be several times too narrow.", "r²SCAN+rVV10 can choose the wrong magnetic order, or give one to a crystal that really has none."], "caution": "Some of these results are doubtful; see the notes after them.", "values": {"conductivity_W_per_m_K": null}, "structure": {"cell": {"a": 8.14, "b": 13.801, "c": 6.37, "beta": 103.77}, "sites": [["Co", "4e", 0, 0.0543, 0.25], ["H", "8f", 0.0495, 0.2467, 0.0378], ["H", "8f", 0.1128, 0.2165, 0.695], ["H", "8f", 0.1267, 0.3922, 0.6164], ["H", "8f", 0.1461, 0.3663, 0.3495], ["C", "8f", 0.0866, 0.2425, 0.5282], ["C", "8f", 0.1697, 0.3389, 0.5154], ["O", "8f", 0.1504, 0.1712, 0.4025], ["Cl", "8f", 0.1772, 0.0589, 0.9861]], "relaxed_in": "r²SCAN+rVV10", "starting_structure": "a measured one from the Crystallography Open Database"}, "ground_state": {"method": "r²SCAN+rVV10", "program": "dft", "energy_above_hull_meV_per_atom": 171, "magnetic_order": "ferromagnetic", "kind_of_order_is_decided_in_this_method": false}, "notes_on_the_results": {"notes": ["The conductivity isn't settled, since the calculation gives its phonons a mean width of 12.0% of their frequencies, which is too wide for the method, whose limit is 8%. That width may be the method's error, since the crystal has stiff bonds, with phonons up to 3132 cm⁻¹, and where such bonds swing, as in a molecular ion, this method can overstate four-phonon scattering. Without four-phonon scattering, whose calculated rates are unsure once they are so high, the mean width would be 4.8%. The fitted force constants give no imaginary phonon.", "The solution itself came to 1.65 W/(m K), as a mean over directions. That and the figures below may be far off, and count as no values. In our tests, crystals that were too anharmonic mostly came out at 0.4 to 0.9 times their measured conductivities, but CuI at 4 times. The force constants were fitted to the forces in 70 randomly displaced supercells, with Born charges found by perturbation theory with PBEsol+U, on the crystal as relaxed in that, with a U of 3.32 eV on Co.", "By direction, the solution came to 1.22 W/(m K) along a, 1.24 along b and 2.44 along c, and its principal values are 1.22, 1.24 and 2.50. The lowest lies 1° from a.", "The heat capacity is 2.54 MJ/(m³ K). In displacements as large as classical thermal motion's, the cubic forces are 17% of the harmonic ones. The strongest bonds set that figure, which says little of a loosely held atom. Over all the modes, most of which carry little heat, the phonons' widths are on average 12.0% of their frequencies, and would be 4.8% without four-phonon scattering. Four-phonon collisions make 27% of the scattering of those that carry the heat.", "Half of the heat is carried by phonons below 49 cm⁻¹, and nine tenths below 177, in a spectrum that reaches 3132 and whose widest gap runs from 1497 to 3021. Half is carried by free paths of over 1.9 nm, in modes that hold 1.0% of the heat capacity. Half is carried by phonons that are faster than 2.3 km/s, and half by those that live longer than 0.83 ps. These medians follow whichever modes still carry the heat, so more scattering can raise them. Those figures are of the mean over directions. In the worst one, half of the heat is carried by modes that hold 0.94% of the heat capacity, and the carriers' velocities have a median component that way of 1.2 km/s, and their lifetimes a median of 0.64 ps. In the best, those are 0.56%, 2.3 km/s and 0.85 ps.", "By frequency, in steps of 50 cm⁻¹ from zero, the shares of the heat are 52, 26, 10, 4, 3 and 0%, with 5% above 300. By branch, counted from the lowest at each wavevector, the first 6 carry 27, 16, 28, 3, 2 and 2%, and the other 96 together 22%.", "These are the 8 modes with the largest shares of the heat on this mesh of 150 wavevectors, each with its number of equivalent wavevectors, its frequency, speed and lifetime, and their joint share: branch 3 at q = (0, 1/3, 0), ×2, 39 cm⁻¹, 4.7 km/s, 3.2 ps, 6.3%; branch 1 at q = (1/5, 0, 0), ×2, 12 cm⁻¹, 3.0 km/s, 5.4 ps, 4.8%; branch 2 at q = (0, 1/3, 1/5), ×4, 38 cm⁻¹, 2.8 km/s, 2.4 ps, 3.5%; branch 3 at q = (1/5, 0, −1/5), ×2, 51 cm⁻¹, 3.9 km/s, 1.7 ps, 3.0%; branch 3 at q = (1/5, 0, 0), ×2, 25 cm⁻¹, 3.2 km/s, 2.9 ps, 2.8%; branch 3 at q = (0, 0, 1/5), ×2, 45 cm⁻¹, 3.9 km/s, 1.4 ps, 2.7%; branch 3 at q = (1/5, 1/3, 0), ×4, 47 cm⁻¹, 3.6 km/s, 0.91 ps, 2.0%; branch 1 at q = (0, 1/3, 1/5), ×4, 30 cm⁻¹, 2.5 km/s, 1.6 ps, 2.0%. The modes nearest Γ also stand for the longer waves that the mesh misses, so their shares, and those of the lowest frequencies, depend on the mesh. The four-phonon rates are sampled at random, so the lifetime and share of a mode that is scattered mostly that way can be far off.", "It would be 11% higher without four-phonon scattering, the same with one isotope of each element, and the same by relaxation times, which treat every collision as resisting the flow. Tunnelling between modes gives 83% of it, or 1.4 W/(m K), which is left out of the shares of the heat above. Our own correction for the longest sound waves, which phono3py's mesh samples poorly, gives 3% of the conductivity. In grains of 100 nm, whose walls scatter every phonon, it is 1.64 W/(m K), or 99% as much. That includes 1.4 W/(m K) of tunnelling, which was calculated again with the walls' scattering added to the modes' widths. Of the heat in those grains, tunnelling aside, half is carried below 50 cm⁻¹ and nine tenths below 181, and the lowest three branches carry 70%. With tunnelling, the conductivity within such a grain is 1.22 W/(m K) along a, 1.23 along b and 2.42 along c. Tunnelling isn't calculated again for the mean values without four-phonon scattering and with one isotope of each element, but is held at 1.4 W/(m K).", "By the fitted force constants, the lowest optical mode at Γ is 74 cm⁻¹, with 37% of its kinetic energy on C (19% on C1 and 18% on C2), 29% on Cl and 23% on O; and the lowest mode of the waves that double the cell, at the zone-boundary point q = (1, 0, 0) ≡ (0, 1, 0), is 26 cm⁻¹, with 37% of its kinetic energy on Cl, 31% on Co, 16% on O and 11% on C. Under 40 cm⁻¹ the fit can be off by tens of cm⁻¹, and can hide a weak instability. A mode can be low because its atoms are heavy, so these shares needn't show which atom is held most loosely.", "At 600 K its phonons are strongly damped. Heat then also shifts their frequencies, which is left out, and can change the value by a third or more. The widths and the four-phonon share may be too high, and the conductivity too low, since the crystal has stiff bonds, with phonons up to 3132 cm⁻¹, and where such bonds swing, as in a molecular ion, this method can overstate four-phonon scattering. Hydrogen's zero-point motion is large, and its effect on the force constants is left out. In our test, r²SCAN gave LiH 1.5 times its measured conductivity, and NaH 3 times a pressed pellet's.", "A separate calculation of its harmonic spectrum, by frozen waves, found no imaginary mode at its own wavevectors.", "The remaining notes are on the crystal's structure and ground state.", "The magnetic order is undecided, since the lowest states are too close to rank with confidence."]}, "run_times": {"this_property": ["Drawing of randomly displaced supercells: 6 s on 4 vCPUs (AMD EPYC).", "r²SCAN+rVV10 single point, 74 runs (spin-polarised): from 28 s (102 atoms, 4 k-points) to 3.5 min (170 atoms, 9 k-points) on 16 vCPUs (AMD EPYC), summing to 1.8 h.", "PBEsol+U single point, 2 runs (34 atoms, 30 k-points, spin-polarised): 8 to 18 s each on 4 vCPUs (AMD EPYC).", "PBEsol+U single point (34 atoms, 120 k-points, spin-polarised): 18 s on 16 vCPUs (AMD EPYC).", "PBEsol+U search for the lowest filling of the orbitals (34 atoms, 12 k-points, spin-polarised, light settings): 50 s on 4 vCPUs (AMD EPYC).", "PBEsol+U relaxation (34 atoms, 30 k-points, spin-polarised, 10 steps): 24 s on 16 vCPUs (AMD EPYC).", "PBEsol+U single point with band energies, 3 runs (34 atoms, 120 k-points, spin-polarised): from 17 s (bands at 17 k-points) to 28 s (bands at 79 k-points) on 16 vCPUs (AMD EPYC), summing to 68 s.", "PBEsol+U DFPT permittivity and Born charges with their ground state (34 atoms, 40 k-points, 96-point k-mesh for the field's response in a reduced basis, spin-polarised): 3.7 min on 16 vCPUs (AMD EPYC).", "phono3py and FourPhonon, phonon Boltzmann transport with three-phonon scattering and randomly sampled four-phonon processes, after a fit of force constants to given forces (34 atoms, 150 three-phonon q-points): 12 min on 16 vCPUs (AMD EPYC).", "Together these used 34 vCPU-hours."]}}